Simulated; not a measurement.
{"formula": "Mg5NiAg6", "space_group": "Immm", "property": "plasma frequency and Fermi velocity", "method": {"name": "r²SCAN", "program": "The DFT code and BoltzTraP2 26.3.1", "known_error": "In our tests on 28 metals, its plasma frequencies missed the measured ones by 13% in the median and were mostly too high, most of all in the magnets Fe and FeSn, at 1.7 and 2.6 times the measured."}, "notes": ["BoltzTraP2 interpolated the bands from 3306 irreducible k-points. The sums over the Fermi surface are at 300 K, without spin–orbit coupling. The plasma frequency is Drude's, unscreened. All electrons are taken to have one mean free path λ, which isn't calculated. Correlations that make electrons heavier are left out."], "structure": {"cell": {"a": 4.581, "b": 6.521, "c": 13.782}, "sites": [["Mg", "2a", 0, 0, 0], ["Mg", "4i", 0, 0, 0.3291], ["Mg", "4j", 0.5, 0, 0.166], ["Ni", "2d", 0.5, 0, 0.5], ["Ag", "4h", 0, 0.2313, 0.5], ["Ag", "8l", 0, 0.2616, 0.1583]], "relaxed_in": "r²SCAN", "starting_structure": "a calculated one from the Alexandria database"}, "values": {"plasma_frequency_eV": 6.29, "rms_fermi_velocity_1e5_m_per_s": 8.19, "resistivity_times_mean_free_path_1e-16_ohm_m2": 10.9, "lowest_plasma_frequency_eV": 5.94, "highest_plasma_frequency_eV": 6.71, "resistivity_times_mean_free_path_along_best_axis_1e-16_ohm_m2": 9.74, "resistivity_times_mean_free_path_along_worst_axis_1e-16_ohm_m2": 12.1}, "ground_state": {"method": "r²SCAN", "program": "dft", "energy_above_hull_meV_per_atom": 70, "magnetic_order": "none"}, "notes_on_the_results": {"notes": ["The plasma frequency is 6.71 eV along a, 6.19 along b and 5.94 along c, with a root mean square of 6.29. On their own k-mesh, these sums have 0.39 states per eV and atom at the Fermi level.", "The resistivity times λ is 9.74 × 10⁻¹⁶ Ω m² along a, 11.1 along b and 12.1 along c, with a harmonic mean of 10.9."]}, "run_times": {"this_property": ["r²SCAN single point with band energies, 11 runs (12 atoms, 240 k-points): from 8 s (bands at 66 k-points) to 35 s (bands at 1,102 k-points) on 16 vCPUs (AMD EPYC), summing to 3.8 min.", "BoltzTraP2, band interpolation and Boltzmann transport, 4 runs (12 atoms, 7 bands): from 10 s (66 irreducible k-points) to 19 s (1,178 irreducible k-points) on 4 vCPUs (Intel Xeon), summing to 58 s.", "BoltzTraP2, band interpolation and Boltzmann transport (12 atoms, 7 bands, 3,306 irreducible k-points): 45 s on 32 vCPUs (AMD EPYC).", "Together these used 89 vCPU-minutes."]}}